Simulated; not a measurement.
{"formula": "Mg2Rh5B3", "space_group": "P4/mbm", "property": "optical response and colour of a metal", "method": {"name": "r²SCAN", "program": "dft", "known_error": "In our tests on 21 metals, its reflectance near 633 nm missed the measured one by 4 percentage points in the median, but by 19 to 28 in copper, TiN and AuAl₂, and in an earlier test by 38 in VN."}, "notes": ["The spectrum is that of independent particles, without local fields or spin–orbit coupling. The free electrons' damping isn't calculated, but taken as 0.1 eV. The transitions between bands are smeared by 0.1 eV, and their lifetimes, which would smooth peaks and dips, are left out.", "A reflectance is a flat surface's at normal incidence, and the colour is that of its mirror reflection in daylight. They and ε are means over polarisations. The film is free-standing and has that mean ε, and the sunlight is AM1.5G. The sphere is far smaller than the wavelength, and a value for a range is a mean over photon energy.", "The lowest plasmon is taken as the first energy at which ε₁ rises through zero with an ε₂ under 2, or under 5 if that zero is sharp. The strongest peak of energy loss can lie far higher. Over 8 eV ε₁ often grazes zero, so the plasmon can be many eV wide, and another zero could have counted. Its energy hasn't been tested against measurement."], "structure": {"cell": {"a": 9.062, "c": 2.836}, "sites": [["Mg", "4g", 0.174, 0.674, 0], ["Rh", "2c", 0, 0.5, 0.5], ["Rh", "8j", 0.07, 0.2011, 0.5], ["B", "2a", 0, 0, 0], ["B", "4g", 0.3697, 0.8697, 0]], "relaxed_in": "r²SCAN", "starting_structure": "a guess, made by putting other elements into another crystal's structure, and relaxing or resizing it with learned potentials"}, "values": {"unscreened_plasma_energy_of_free_electrons_eV": 4.19, "least_unscreened_plasma_energy_over_polarisations_eV": 3.61, "polarisation_of_plasmon_and_onset": "along c", "lowest_plasmon_eV": 16.91, "interband_onset_eV": null, "reflectance_percent": {"450 nm": 43, "550 nm": 46, "633 nm": 46, "650 nm": 46}, "permittivity_at_633_nm": {"ε1": 3.9, "ε2": 15}, "interband_ε2": {"0.5 eV": 53, "0.75 eV": 41, "1 eV": 29, "1.25 eV": 17, "1.5 eV": 15, "2 eV": 15, "3 eV": 13, "5 eV": 7.6}, "colour_CIELAB": {"L*": 74, "a*": -2, "b*": 3, "C*": 4}, "sunlight_absorbed_by_an_opaque_piece_percent": 46, "daylight_through_a_10_nm_film_percent": 29, "width_of_hyperbolic_range_eV": 0.0, "absorption_of_a_small_sphere_in_water_um2_per_um3": {"400 to 700 nm": 16, "700 to 1350 nm": 7.6}, "mean_interband_ε2_from_800_to_2500_nm": 29}, "ground_state": {"method": "r²SCAN", "program": "dft", "energy_above_hull_meV_per_atom": 0, "magnetic_order": "none"}, "notes_on_the_results": {"notes": ["The free electrons' plasma energy is 4.19 eV (3.6 across c and 5.1 along c). The plasmon is given for light polarised along c, where the crystal conducts best. That polarisation's ε₁ first rises through zero at 1.85 eV, but with an ε₂ of 13 that is too damped to count as a plasmon. The lowest zero that is sharp, or has little loss, is the plasmon at 16.91 eV.", "Up to 8 eV, the mean ε₂ of the transitions between bands has a local peak of 8.1 at 7.2 eV. For light polarised along c, the ε₂ of the transitions between bands is already over 1 at 0.3 eV, the lowest energy that is looked at, so no onset is given. A clear window, in which it stays under 1 just above the plasmon, is looked for only where the plasmon lies under 5 eV.", "At 633 nm, depending on the polarisation, it reflects 46% across c and 44% along c, a contrast of 2 points.", "The absorption of a small sphere of it in water has no strong, clear peak between 0.5 and 5 eV, but rises to 63 μm² per μm³ by 5 eV. The sphere's plasmon needs ε₁ near −3.5 and a small ε₂.", "From 3.93 eV to 4.68 eV, ε₁ is negative for one polarisation and positive for another, and that is the widest of several such stretches. But to count as hyperbolic it has to be larger in size than ε₂ in both, and no such range is 0.05 eV wide. Within that stretch it comes nearest at 4.28 eV, where ε is −1.3 + 9.8i across c and 2.7 + 13i along c."]}, "run_times": {"this_property": ["r²SCAN single point with independent-particle optics (20 atoms, 256 k-points, 242 bands, k·p interpolation between the k-points): 5.3 min on 4 vCPUs (Intel Xeon)."]}}